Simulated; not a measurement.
{"formula": "LiV3O8", "space_group": "P2_1/m", "property": "relaxed structure and ground state", "method": {"name": "LAK", "program": "VASP 6.6.1", "in_general": "The crystal is relaxed with density functional theory in VASP, a plane-wave PAW code, using LAK, a meta-GGA functional, with spin. DFT starts from a learned potential's guess (PET-MAD or PET-OMat) where that lies near the starting structure, and from the starting structure too where the guess goes far. A few collinear magnetic orders are tried wherever a moment survives, and the relaxation keeps the starting symmetry unless such an order lowers it. All this is at 0 K, for perfectly ordered crystals, without zero-point energy, spin–orbit coupling, a Hubbard U or long-range dispersion forces. VASP gives the energies, forces and stresses, and our own optimiser moves the atoms and the cell, with the stress corrected for the finite cutoff."}, "values": {"volume_Å3_per_atom": 11.35, "density_g_per_cm3": 3.51, "formation_energy_eV_per_atom": -2.545, "band_gap_eV": 1.95, "least_direct_gap_eV": 2.32, "magnetic_order": "none"}, "structure": {"cell": {"a": 6.689, "b": 3.56, "c": 11.813, "beta": 104.46}, "sites": [["Li", "2e", 0.1811, 0.25, 0.1815], ["V", "2e", 0.6983, 0.25, 0.0371], ["V", "2e", 0.7272, 0.25, 0.3078], ["V", "2e", 0.866, 0.25, 0.5823], ["O", "2e", 0.0539, 0.25, 0.4273], ["O", "2e", 0.1814, 0.25, 0.6755], ["O", "2e", 0.3928, 0.25, 0.9596], ["O", "2e", 0.501, 0.25, 0.2218], ["O", "2e", 0.667, 0.25, 0.4518], ["O", "2e", 0.7591, 0.25, 0.6895], ["O", "2e", 0.826, 0.25, 0.9375], ["O", "2e", 0.8721, 0.25, 0.1725]], "relaxed_in": "LAK", "starting_structure": "a calculated one from the Materials Project", "before_relaxation": {"space_group": "P2_1/m", "cell": {"a": 6.658, "b": 3.557, "c": 11.718, "beta": 104.44}, "sites": [["Li", "2e", 0.1839, 0.25, 0.1822], ["V", "2e", 0.6966, 0.25, 0.0385], ["V", "2e", 0.7292, 0.25, 0.307], ["V", "2e", 0.8699, 0.25, 0.5809], ["O", "2e", 0.0508, 0.25, 0.4286], ["O", "2e", 0.1827, 0.25, 0.6751], ["O", "2e", 0.3929, 0.25, 0.9582], ["O", "2e", 0.5001, 0.25, 0.2186], ["O", "2e", 0.6666, 0.25, 0.4515], ["O", "2e", 0.764, 0.25, 0.691], ["O", "2e", 0.8253, 0.25, 0.9375], ["O", "2e", 0.8752, 0.25, 0.1745]]}}, "notes_on_the_results": {"notes": ["Relaxed LiV₃O₈: space group P2_1/m, 24 atoms in the primitive cell, 11.35 Å³ per atom, 3.51 g/cm³", "Neighbours: Li has 6 O at 2.04 to 2.31 Å [LiO₆ octahedron, uneven bonds, angles 77 to 104°]. V1 has 5 O at 1.62 to 2.02 Å [distorted VO₅ square pyramid]. V2 has 6 O (1 at 1.60 and 5 at 1.84 to 2.29 Å) [VO₆ octahedron, uneven bonds, angles 72 to 107°]. V3 has 6 O (4 at 1.60 to 1.87, 1 at 2.12 and 1 at 2.47 Å) [VO₆ octahedron, uneven bonds, angles 75 to 108°]. O1 has 4 V (2 at 1.87, 1 at 2.29 and 1 at 2.47 Å, the nearest two 144° apart). O2 has 3 V (2 at 1.88 and 1 at 2.12 Å, the nearest two 143° apart). O3 has 3 V (2 at 1.88 and 1 at 2.02 Å). O4 has 1 V at 1.60 Å and 1 Li at 2.07 Å. O5 has 2 V at 1.77 and 1.84 Å (121° apart). O6 and O7 have 1 V at 1.60 to 1.62 Å and 2 Li at 2.26 to 2.31 Å. O8 has 2 V at 1.73 and 2.07 Å and 1 Li at 2.04 Å. The shortest V–V distance is 3.13 Å, Li–V 3.25 Å and Li–Li 3.56 Å.", "Formation energy: −2.545 eV per atom, from bcc Li (space group Im-3m), bcc V (space group Im-3m, antiferromagnetic in LAK, unlike the real metal) and O₂ molecules.", "Magnetism: no moments survive from a start with parallel spins.", "Band gap (LAK): 1.95 eV, indirect, from a point near k = (0.5, 0.46, −0.48) to the zone-boundary point k = (0.5, 0, 0). The least direct gap is 2.32 eV, at a point near k = (0.33, 0, −0.22). Here k is in the reciprocal axes of the conventional cell."]}, "run_times": {"this_calculation": ["The learned potential PET-OMat, first guess at the structure, which DFT may not use (24 atoms): 15 s on 4 vCPUs (AMD EPYC).", "VASP, LAK single point (24 atoms, 18 k-points, spin-polarised, light settings): 14 min on 4 vCPUs (AMD EPYC).", "VASP, LAK single point (24 atoms, 72 k-points): 5.3 min on 16 vCPUs (Intel Xeon).", "The learned potential PET-OMat, finite-difference Hessian to precondition DFT's relaxation (24 atoms): 15 s on 4 vCPUs (AMD EPYC).", "VASP, LAK relaxation (24 atoms, 18 k-points, 11 steps): 26 min on 16 vCPUs (AMD EPYC).", "VASP, LAK single point with band energies (24 atoms, 40 k-points, bands at 144 k-points): 28 min on 16 vCPUs (AMD EPYC).", "Together these used 17 vCPU-hours."]}}